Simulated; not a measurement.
{"formula": "Hf5Rh6Au", "space_group": "Immm", "property": "optical response and colour of a metal", "method": {"name": "r²SCAN", "program": "dft", "known_error": "In our tests on 21 metals, its reflectance near 633 nm missed the measured one by 4 percentage points in the median, but by 19 to 28 in copper, TiN and AuAl₂, and in an earlier test by 38 in VN."}, "notes": ["The spectrum is that of independent particles, without local fields or spin–orbit coupling. The free electrons' damping isn't calculated, but taken as 0.1 eV. The transitions between bands are smeared by 0.1 eV, and their lifetimes, which would smooth peaks and dips, are left out.", "A reflectance is a flat surface's at normal incidence, and the colour is that of its mirror reflection in daylight. They and ε are means over polarisations. The film is free-standing and has that mean ε, and the sunlight is AM1.5G. The sphere is far smaller than the wavelength, and a value for a range is a mean over photon energy. The dip is the lowest clear local minimum from 390 to 750 nm, and its place is only rough.", "The lowest plasmon is taken as the first energy at which ε₁ rises through zero with an ε₂ under 2, or under 5 if that zero is sharp. The strongest peak of energy loss can lie far higher. Over 8 eV ε₁ often grazes zero, so the plasmon can be many eV wide, and another zero could have counted. Its energy hasn't been tested against measurement."], "structure": {"cell": {"a": 4.452, "b": 6.922, "c": 13.114}, "sites": [["Hf", "2a", 0, 0, 0], ["Hf", "4i", 0, 0, 0.3543], ["Hf", "4j", 0.5, 0, 0.1765], ["Rh", "4h", 0, 0.2807, 0.5], ["Rh", "8l", 0, 0.2303, 0.1717], ["Au", "2d", 0.5, 0, 0.5]], "relaxed_in": "r²SCAN", "starting_structure": "a guess, made by putting other elements into another crystal's structure, and relaxing or resizing it with learned potentials"}, "values": {"unscreened_plasma_energy_of_free_electrons_eV": 3.77, "least_unscreened_plasma_energy_over_polarisations_eV": 2.9, "polarisation_of_plasmon_and_onset": "along b", "lowest_plasmon_eV": 11.66, "interband_onset_eV": null, "reflectance_percent": {"450 nm": 42, "550 nm": 41, "633 nm": 46, "650 nm": 47}, "permittivity_at_633_nm": {"ε1": 3.1, "ε2": 15}, "dip_in_reflectance": {"wavelength_nm": 530, "reflectance_percent": 41}, "interband_ε2": {"0.5 eV": 53, "0.75 eV": 34, "1 eV": 26, "1.25 eV": 23, "1.5 eV": 21, "2 eV": 15, "3 eV": 14, "5 eV": 14}, "colour_CIELAB": {"L*": 71, "a*": 3, "b*": 0, "C*": 3}, "sunlight_absorbed_by_an_opaque_piece_percent": 48, "daylight_through_a_10_nm_film_percent": 32, "width_of_hyperbolic_range_eV": 0.0, "absorption_of_a_small_sphere_in_water_um2_per_um3": {"400 to 700 nm": 13, "700 to 1350 nm": 6.2}, "mean_interband_ε2_from_800_to_2500_nm": 29}, "ground_state": {"method": "r²SCAN", "program": "dft", "energy_above_hull_meV_per_atom": 17, "magnetic_order": "none"}, "notes_on_the_results": {"notes": ["The free electrons' plasma energy is 3.77 eV (3.2 along a, 4.9 along b and 2.9 along c). The plasmon is given for light polarised along b, where the crystal conducts best. That polarisation's ε₁ first rises through zero at 1.75 eV, but with an ε₂ of 15 that is too damped to count as a plasmon. The lowest zero that is sharp, or has little loss, is the plasmon at 11.66 eV.", "Up to 8 eV, the mean ε₂ of the transitions between bands has a local peak of 17 at 4.3 eV. For light polarised along b, the ε₂ of the transitions between bands is already over 1 at 0.3 eV, the lowest energy that is looked at, so no onset is given. A clear window, in which it stays under 1 just above the plasmon, is looked for only where the plasmon lies under 5 eV.", "At 633 nm, depending on the polarisation, it reflects 48% along a, 43% along b and 47% along c, a contrast of 5 points.", "The absorption of a small sphere of it in water has no strong, clear peak between 0.5 and 5 eV, but rises to 38 μm² per μm³ by 5 eV. The sphere's plasmon needs ε₁ near −3.5 and a small ε₂.", "From 0.92 eV to 1.75 eV, ε₁ is negative for one polarisation and positive for another, and that is the widest of several such stretches. But to count as hyperbolic it has to be larger in size than ε₂ in both, and no such range is 0.05 eV wide. Within that stretch it comes nearest at 1.12 eV, where ε is −0.11 + 27i along a, −8.7 + 20i along b and 5.8 + 28i along c."]}, "run_times": {"this_property": ["r²SCAN single point with independent-particle optics (12 atoms, 320 k-points, 160-point k-mesh for the optics, 243 bands, k·p interpolation between the k-points): 7.0 min on 4 vCPUs (Intel Xeon)."]}}